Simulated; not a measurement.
{"formula": "C7H13NO2S2", "space_group": "P2_1", "property": "spin–orbit splittings at the band edges", "method": {"name": "r²SCAN with spin–orbit coupling", "program": "dft", "known_error": "In our tests on 11 semiconductors with no atom heavier than tellurium, r²SCAN's split-off energies were typically 5% under the measured ones (in Carrier and Wei, arXiv:cond-mat/0403409), while its gaps are usually too narrow, and its spin splittings have had only one test against measurement (Sakano et al., arXiv:1205.3005)."}, "notes": ["The bands, and so the gap, were made self-consistent with spin–orbit coupling, with no atom moved.", "Coordinates of k are in the reciprocal axes of the conventional cell.", "The remaining notes are on the crystal's structure and ground state.", "In a crystal of molecules, the gap in r²SCAN+rVV10 was typically 35 to 45% narrower than by G₀W₀ in our tests."], "structure": {"cell": {"a": 6.39, "b": 8.511, "c": 8.345, "beta": 104.68}, "sites": [["C", "2a", 0.0216, 0, 0.368], ["C", "2a", 0.1975, 0.5863, 0.0781], ["C", "2a", 0.1827, 0.1074, 0.317], ["C", "2a", 0.2317, 0.958, 0.7036], ["C", "2a", 0.3927, 0.4832, 0.1562], ["C", "2a", 0.4319, 0.3834, 0.0146], ["C", "2a", 0.4396, 0.1783, 0.6329], ["H", "2a", 0.0633, 0.876, 0.3605], ["H", "2a", 0.0611, 0.5095, 0.0242], ["H", "2a", 0.1406, 0.518, 0.7133], ["H", "2a", 0.1493, 0.6618, 0.1677], ["H", "2a", 0.134, 0.2303, 0.3206], ["H", "2a", 0.1898, 0.9099, 0.8124], ["H", "2a", 0.1925, 0.0803, 0.1914], ["H", "2a", 0.2305, 0.6606, 0.9808], ["H", "2a", 0.2865, 0.8619, 0.6364], ["H", "2a", 0.3037, 0.2597, 0.6016], ["H", "2a", 0.3515, 0.4046, 0.2479], ["H", "2a", 0.3453, 0.1877, 0.8969], ["H", "2a", 0.4161, 0.7482, 0.3192], ["O", "2a", 0.3044, 0.2597, 0.9855], ["O", "2a", 0.4403, 0.9192, 0.0657], ["N", "2a", 0.4094, 0.0725, 0.7636], ["S", "2a", -0.0155, 0.0349, 0.5737], ["S", "2a", 0.4602, 0.0886, 0.4386]], "relaxed_in": "r²SCAN+rVV10", "starting_structure": "a measured one from the Crystallography Open Database"}, "values": {"r²SCAN_gap_without_the_coupling_eV": 4.34, "r²SCAN_gap_with_the_coupling_eV": 4.34, "valence_top_at": "near k = (0.04, 0, 0.21)", "conduction_bottom_at": "near k = (0.5, 0.02, −0.19)", "valence_spin_splitting_meV": 1, "conduction_spin_splitting_meV": 0}, "ground_state": {"method": "r²SCAN+rVV10", "program": "dft", "energy_above_hull_meV_per_atom": 150, "magnetic_order": "none"}, "notes_on_the_results": {"notes": ["Without the coupling, neither edge is a threefold level that lies clear of the other bands, so no split-off energy is given.", "Spins at the valence edge: the band's two branches lie 1.0 meV apart. The edge lies 0.178 Å⁻¹ from Γ, where time reversal makes them meet, and 2.0 meV higher than the band there. That is more than the splitting, so the edge has been moved by something else, and no linear coefficient describes it.", "Spins at the conduction edge: the band's two branches lie within 1 meV of each other. The edge lies 0.147 Å⁻¹ from the zone-boundary point k = (0.5, 0, 0), where time reversal makes them meet, and 4.8 meV lower than the band there. That is more than the splitting, so the edge has been moved by something else, and no linear coefficient describes it.", "The remaining notes are on the crystal's structure and ground state.", "Its volume ends 5% smaller than in the measured structure from which it began. The calculation leaves out thermal and zero-point expansion."]}, "run_times": {"this_property": ["r²SCAN single point, 2 runs (50 atoms): 10 s (24 k-points) and 17 s (90 k-points) on 16 vCPUs (AMD EPYC).", "r²SCAN single point with band energies, 3 runs (50 atoms, 24 k-points): from 12 s (bands at 10 k-points) to 23 s (bands at 71 k-points) on 16 vCPUs (AMD EPYC), summing to 55 s.", "r²SCAN+SOC single point with band energies (50 atoms, 24 k-points, with a search for the band edges over many further k-points): 88 s on 16 vCPUs (AMD EPYC).", "Together these used 45 vCPU-minutes."]}}